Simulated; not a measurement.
{"material": "amorphous Si₄₉Ta₄₁Y₁₀ oxide", "family": "silicate, aluminate and oxynitride glasses", "design": {"Al": 0, "Mg": 0, "Sr": 0, "La": 0, "Y": 10, "Sc": 0, "Ta": 41, "Ti": 0, "nitrogen": 0}, "nominal_atomic_percent": {"Si": 15.53, "Ta": 12.99, "Y": 3.17, "O": 68.3}, "method": "A learned potential (a NEP fitted to r²SCAN) cooled 16 melts of about 399 atoms from 3669 K at 7 K/ps in LAMMPS. Anions were kept from pairing in the melts, and any percentage of N in the name is of the anions. The densities and neighbours are the potential's, at 300 K, over the 16 that stayed amorphous. The mean coordination counts the anions around a cation, which lie within 2.1 Å of Si, 2.6 Å of Ta and 3 Å of Y. The neighbours are counted in the same way. The rest are means over small cells, which the potential quenched faster. r²SCAN in the DFT code relaxed the atoms without spin, in a cell whose volume the potential had set, and HSE06 was run on the result. A gap lies between a cell's highest filled and lowest empty levels at Γ, so tail and defect states count. The formation energy is from the elements' crystals and O₂ and N₂ molecules, with no correction. The quench is many orders of magnitude faster than any real melt's, and the glass has no hydrogen or pores, so a deposited film may be denser or lighter. This composition may crystallise or unmix when it is really melted.", "check_against_measurements": {"summary": "This method's density was compared with 56 measurements on bulk silicate, aluminate and oxynitride glasses, of which 23 were new after the potential's last refit. It was 4% low on average and 11% low at worst, in the only glass with Ta, and a change between two glasses was off by 3.7% (root mean square). Only one glass had Ti, and every one with nitrogen also had Mg, Sr, Sc, Y or La. The number density is the same quantity over the known mean mass, so it has the same errors. No deposited film was compared, and nor was any gap, formation energy or coordination number.", "properties": {"density": {"bar": "met", "least_change_taken_as_resolved": "8%"}, "number density": {"bar": "met", "least_change_taken_as_resolved": "8%"}}}, "density_g_per_cm3": {"mean": 4.506, "standard_error": 0.016}, "atoms_per_nm3": {"mean": 65.193, "standard_error": 0.227}, "mean_coordination": {"mean": 4.785, "standard_error": 0.008}, "formation_energy_ev_per_atom": {"mean": -2.997, "standard_error": 0.009}, "r2scan_gap_ev": {"mean": 3.987, "standard_error": 0.073}, "hse06_gap_ev": {"mean": 5.115, "standard_error": 0.077}, "each_glass_density_g_per_cm3": [4.53, 4.419, 4.469, 4.498, 4.481, 4.571, 4.376, 4.405, 4.52, 4.563, 4.484, 4.539, 4.623, 4.539, 4.56, 4.515], "neighbours": {"Si": {"O": {"number": 4.002, "distance_angstrom": 1.627}}, "Ta": {"O": {"number": 5.354, "distance_angstrom": 1.97}}, "Y": {"O": {"number": 6.292, "distance_angstrom": 2.358}}}, "small_cells": {"asked": 6, "relaxed": 6, "with_hse06": 6, "whose_relaxation_ended_early": 0, "with_crystalline_order": 0}, "run_times": ["a learned potential's quench at 7 K/ps in LAMMPS, 4 melts to a run, 4 runs (397 to 404 atoms): 2,840 to 3,066 s each on 4 vCPUs (AMD EPYC, Intel Xeon).", "a learned potential's quench of 6 small cells in LAMMPS (79 atoms): 186 s on 4 vCPUs (AMD EPYC).", "r²SCAN relaxation, 6 runs (79 to 82 atoms): 39 to 123 s each on 16 vCPUs (AMD EPYC, Intel Xeon).", "r²SCAN single point, 6 runs (79 to 82 atoms): 6 to 15 s each on 16 vCPUs (AMD EPYC, Intel Xeon).", "HSE06 single point, 6 runs (79 to 82 atoms): 33 to 44 s each on 16 vCPUs (Intel Xeon)."]}